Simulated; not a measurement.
{"title": "Selective deposition: a molecule's loss from a full layer of BuPO₃H₂ [butylphosphonic acid] on bare Co(0001), by H₂ [hydrogen]", "notation": "A star marks what is bound to the surface. Where an atom or a bond is called the face's, it may be the layer's.", "scope": "Only a few sorts of loss were searched, and “the by-product” is whatever leaves the layer. The co-reactant has to react within the layer. Any that splits elsewhere on the metal and diffuses in is left out. No other isomer of what leaves was searched.", "series": [{"series": "Selective deposition: a molecule's loss from a layer of BuPO₃H₂ [butylphosphonic acid] on each surface, by H₂ [hydrogen]", "what_changes": "the surface"}, {"series": "Selective deposition: a molecule's loss from a layer of each inhibitor on bare Co(0001), by H₂ [hydrogen]", "what_changes": "the inhibitor"}, {"series": "Selective deposition: a molecule's loss from a layer of BuPO₃H₂ [butylphosphonic acid] on bare Co(0001), by each co-reactant", "what_changes": "the co-reactant"}], "method": {"slab": "The slab was cut from the bulk crystal, with 4 atomic layers. The lowest 2 are held at the bulk's places. Its pattern was then repeated in a wider cell. It carries a layer of PC₄H₁₀O₃ from BuPO₃H₂, held by O–Co bonds (BuPO₃H₂ → PC₄H₁₀O₃* + ½ H₂), with 8 in the cell, or 5.4 per nm². Learned potentials proposed that packing, and it's full by our own criterion. For each sort of loss up to three molecules were tried, from the half that the potential finds better held (or the nearest pairs, for a disulfide), and the easiest is given. A weaker one may go sooner, and the last ones later. For this record DFT relaxed all but the 56 held atoms of the slab's 256 (Co₁₁₂P₈C₃₂H₈₀O₂₄), in a periodic cell of 13.03 by 13.03 Å at 120° (1.47 nm²) that is 30 Å high.", "dft": "Plane-wave PAW DFT in our DFT code, with a cutoff of 540 eV (around which the plane waves fade out), a 2×2 mesh of k-points shifted from Γ by 0.5 and 0.5 of a step, Gaussian smearing of 0.2 eV and a dipole correction. Each gas is one molecule in a box, at the same cutoff. Structures were converged on r²SCAN+rVV10's own forces, to 0.03 eV/Å unless a doubt says otherwise, by our optimiser, in which a learned potential only chooses the next point. Each energy is then a single point with a search for lower electronic states, magnetic ones included. That search keeps the slab's magnetic order.", "search_for_poses": "The bound state is the lowest unreacted one that the searches for reactions met, so only places near the reacting sites were tried.", "search_for_reactions": "The sorts of reaction were chosen by rule, from the molecule's groups and the face's sites. Each was searched with the potential PET-MAD (PET-MAD-S 1.6, learned from r²SCAN without spin), with D3(BJ) added, from many docked starts at a few sites of each kind, by climbing from half-made bonds and by driving them. DFT followed the likeliest paths of the likeliest sorts, going by their tops and by how firmly their products are held. A product is its own path's, and a lower one may lie at another site. A saddle has a negative curvature in DFT, and was followed down on both sides. No barrier was searched for between the gas, the bound state and a path's own start. A lower path, or another reaction altogether, may exist.", "warnings": "The optimiser's points go through the program's interface for dynamics, which can warn of a trajectory's energy whenever the search jumps to an unrelated structure. A real change of electronic state at a given structure shows against its single point, and is then listed as a doubt.", "states": "All of these are r²SCAN+rVV10's, unless a key names another method. An atom's number is its place in the cell, and a bonded neighbour is any atom within about 1.3 times the sum of the covalent radii, which at a saddle can be a mere contact. Energies count from the surface before the step, with any arriving gas far away. An imaginary wavenumber is from DFT's curvature along a direction that the optimiser's model gave, so its size is a lower limit. Atoms' moments are Hirshfeld's. Where a molecule has no bound empty level, its LUMO is a state of its box. The dipole is the whole cell's, and is positive where its positive end is on top. Lists of vibrations hold the other atoms still, and so can give a smaller imaginary one. Positions are those of the molecule and the atoms that hold it, with the vacuum along +z."}, "known_errors": ["This method's transition states missed our check against measurements: r²SCAN+rVV10 put 18 of 19, mostly of small molecules on silicon and metals, lower against the gas than experiments do, and was off by 0.38 eV on average (76% of their mean size, or 3.7 decades in a rate at 250 °C), and rev-vdW-DF2 by 0.30 eV (59%). A second check judged r²SCAN+rVV10's mean errors by pass marks that we fixed beforehand. Its measurements are mostly of small molecules, and its desorptions mostly of weakly bound ones, near 200 K. The 55 free-energy barriers to desorption from metals were 22% off, mostly too high, which passes, but is no better than guessing one value for all (rev-vdW-DF2 was 30% off, mostly too low, and misses). Without Au and Ag r²SCAN+rVV10's error is 32%, which would miss. The 31 on bare oxides and graphite were 18% off, which passes (rev-vdW-DF2 was 29% off, and misses). The 20 prefactors of desorption were 1.5 decades off, mostly too high, which only just passes, but is no better than guessing one value for all. The 16 free-energy barriers to a first reaction on metals were 26% off, mostly too low, which misses (rev-vdW-DF2 was 26% off, mostly too low, and misses). The 14 free-energy barriers to a layer's decomposition on metals were 51% off, mostly too high, which misses, and is no better than guessing one value for all (rev-vdW-DF2 was 50% off, and misses). The worst was four times too high, in a perfect layer that left its fragments no free site, and 3 more layers gave no value. The 10 chances that a precursor reacts at a collision were 4.2 decades off, too high in 8, which misses, and is no better than guessing one value for all (rev-vdW-DF2 was 4.0 decades off, too high in 8, and misses). About half of those references are our estimates from the dose that saturates a face, whereas the calculation is for its best site. The 12 chances that H₂ or CH₄ reacts at a collision with a metal were 1.6 decades off, too high in 12, which passes (rev-vdW-DF2 was 1.0 decades off, too high in 10, and passes). The 43 full layers' densities were 27% off, which misses. On metals the outcome was right for 42 of 43 molecules that react on heating, and 18 of 27 that leave whole, which misses. Another 5 of its slowest cases hadn't ended. No rate was checked for a precursor of Mo, Ru or Hf, on a native oxide, or for any precursor on a layer.", "Four cases with cobalt's spin, three of them on its oxide, were repeated in VASP as r²SCAN+rVV10 single points. Of their 14 energies, 12 agree within 0.03 eV (by 1% of their mean size, on average). The other two are 0.4 and 1.1 eV higher in VASP (32% and 24%), which kept another spin in the first, and probably another electronic state in the second. Two repeats on the metal didn't finish.", "Outside the rates, energies are electronic ones, extrapolated to no smearing, with no zero-point, thermal or entropy terms and no spin–orbit coupling. They hold for this slab and coverage, and the slab's size wasn't varied for this case.", "The layer is one small, perfect patch, and its neighbours' rearranging adds noise to every energy. A molecule beside a gap, a step or an earlier loss may go much sooner. One that has made further bonds to the face or to its neighbours, which this layer leaves out, may go much later.", "These are calculated steps on ideal slabs, and no forecast of whether or where a film grows, even where the methods agree. A rule that we built on such steps called 22 of 50 published cases of selective deposition rightly (44%), where always saying “no selectivity” gets 25."], "doubts": ["Some of these results are doubtful; see the notes after them."], "reactions": [{"sort": "the group's replacement by the co-reactant", "equation": "C₄H₁₀O₃P* + H₂ → BuPO₃H₂ + H*", "reacting_bonds": {"where_the_path's_search_began": "at a Co atom bonded to nine Co, for the second molecule that was tried", "bonds_to_form": ["H258–O244"], "bonds_to_break": ["H257–H258"], "pairs_that_the_search_drew_together": ["H257–Co107"], "bonds_free_to_break_or_stay": ["O244–Co106", "O245–Co110"]}, "outcome": "One saddle was found on the path.", "values": [{"quantity": "energy of the highest saddle, from the reactants apart", "eV": {"optB88-vdW": 0.97, "rev-vdW-DF2": 0.88, "RPBE": 1.23}}, {"quantity": "largest rise to a saddle on the path itself", "definition": "The energy of the saddle less that of the path's start. That minimum lies above the reactants apart, so the rise from the gas is larger.", "eV": {"optB88-vdW": 0.74, "rev-vdW-DF2": 0.71, "RPBE": 0.59}}, {"quantity": "reaction energy with all the products on the surface, from the reactants apart", "eV": {"optB88-vdW": 0.37, "rev-vdW-DF2": 0.28, "RPBE": 0.43}}, {"quantity": "reaction energy with the by-product in the gas, from the reactants apart", "eV": {"r²SCAN+rVV10": 1.44, "optB88-vdW": 1.7, "rev-vdW-DF2": 1.23, "RPBE": -1.9}}, {"quantity": "desorption energy of the by-product, which includes the surface's relaxation afterwards, with no barrier searched for"}], "states": [{"state": "the path's start", "is": "a minimum", "energy_eV": 0.03, "lengths_Å": {"H258–O244": 2.38, "H257–H258": 0.82, "H257–Co107": 1.67, "O244–Co106": 2.07, "O245–Co110": 1.98}, "bonded_neighbours_Å": {"Co106": "O244 2.07, 9 Co at 2.44 to 2.50", "Co107": "H258 1.66, H257 1.67, 9 Co at 2.35 to 2.51", "Co110": "O245 1.98, 9 Co at 2.42 to 2.51", "O244": "P243 1.53, Co106 2.07", "O245": "P243 1.52, Co110 1.98", "H257": "H258 0.82, Co107 1.67", "H258": "H257 0.82, Co107 1.66"}, "bader_charges_e": {"Co106": 0.24, "Co107": 0.03, "Co110": 0.24, "O244": -1.5, "O245": -1.49, "H257": 0.02, "H258": -0.03, "sum over the atoms from the gas": -0.01}, "moments_muB": {"cell": 202.02, "Co106": 1.87, "Co107": 1.55, "Co110": 1.84, "O244": 0.01, "O245": 0.02, "H257": -0.01, "H258": -0.01}, "work_function_eV": 3.52, "dipole_e_Å": 1.32, "other_bonds_since_the_reactants": "Co107–H258 formed"}, {"state": "the saddle", "is": "a saddle", "lengths_Å": {"H258–O244": 1.2, "H257–H258": 1.09, "H257–Co107": 1.58, "O244–Co106": 2.21, "O245–Co110": 2.05}, "angles_deg": {"H257–H258–O244": 172, "Co106–O244–H258": 74}, "imaginary_wavenumber_per_cm": 986, "bonded_neighbours_Å": {"Co106": "O244 2.21, 9 Co at 2.39 to 2.51", "Co107": "H257 1.58, 9 Co at 2.36 to 2.51", "Co110": "O245 2.05, 9 Co at 2.41 to 2.52", "O244": "H258 1.20, P243 1.57, Co106 2.21", "O245": "P243 1.51, Co110 2.05", "H257": "Co107 1.58", "H258": "O244 1.20"}, "bader_charges_e": {"Co106": 0.17, "Co107": 0.06, "Co110": 0.21, "O244": -1.43, "O245": -1.5, "H257": -0.32, "H258": 0.44}, "moments_muB": {"cell": 201.88, "Co106": 1.83, "Co107": 1.6, "Co110": 1.83, "O244": 0.0, "O245": 0.02, "H257": 0.0, "H258": 0.0}, "work_function_eV": 3.46, "dipole_e_Å": 1.37}, {"state": "the path's end", "is": "a minimum", "lengths_Å": {"H258–O244": 0.99, "H257–H258": 2.06, "H257–Co107": 1.66, "O244–Co106": 2.47, "O245–Co110": 2.04}, "bonded_neighbours_Å": {"Co106": "H257 1.71, 9 Co at 2.41 to 2.49", "Co107": "H257 1.66, 9 Co at 2.34 to 2.50", "Co110": "O245 2.04, 9 Co at 2.43 to 2.51", "O244": "H258 0.99, P243 1.58", "O245": "P243 1.50, Co110 2.04", "H257": "Co107 1.66, Co102 1.66, Co106 1.71", "H258": "O244 0.99"}, "bader_charges_e": {"Co107": 0.13, "Co110": 0.22, "O244": -1.46, "O245": -1.51, "H257": -0.35, "H258": 0.66}, "moments_muB": {"cell": 201.79, "Co106": 1.77, "Co107": 1.74, "Co110": 1.84, "O244": 0.01, "O245": 0.02, "H257": 0.0, "H258": 0.0}, "work_function_eV": 3.27, "dipole_e_Å": 1.53, "other_bonds_since_the_reactants": "Co102–H257 and Co106–H257 formed"}, {"state": "the surface after the step", "is": "a minimum", "lengths_Å": {"H257–Co107": 1.73}, "bonded_neighbours_Å": {"Co106": "H257 1.68, 9 Co at 2.37 to 2.48", "Co107": "H257 1.73, 9 Co at 2.37 to 2.52", "Co110": "9 Co at 2.35 to 2.47", "H257": "Co106 1.68, Co107 1.73, Co102 1.76"}, "bader_charges_e": {"Co106": 0.08, "Co107": 0.12, "Co110": 0.01, "H257": -0.34}, "moments_muB": {"cell": 202.15, "Co106": 1.73, "Co107": 1.75, "Co110": 1.85, "H257": 0.0}, "work_function_eV": 3.39, "cell's_moment_by_method_muB": {"r²SCAN+rVV10": 202.2, "rev-vdW-DF2": 186.9, "optB88-vdW": 186.1, "RPBE": 189.2}, "dipole_e_Å": 1.44, "other_bonds_since_the_reactants": "Co102–H257, Co106–H257 and Co112–O119 formed"}, {"state": "the leaving gas", "is": "a molecule of PC₄H₁₁O₃", "lengths_Å": {"H258–O244": 0.96}, "bonded_neighbours_Å": {"O244": "H258 0.96, P243 1.60", "O245": "P243 1.47", "H258": "O244 0.96"}, "bader_charges_e": {"O244": -1.4, "O245": -1.54, "H258": 0.61}, "homo_lumo_gap_eV": {"r²SCAN+rVV10": 6.72}}], "vibrations_at_its_top": {"method": "r²SCAN+rVV10, harmonic, with imaginary wavenumbers written as negative", "moving_atoms": "C4H13O4P", "zero_point_energy_less_the_reactants_eV": 0.05, "wavenumbers_per_cm": [3087, 3082, 3078, 3065, 3027, 3023, 3011, 3007, 2989, 2982, 2435, 1713, 1492, 1486, 1476, 1463, 1422, 1393, 1379, 1335, 1326, 1303, 1282, 1276, 1238, 1228, 1219, 1171, 1118, 1113, 1094, 1074, 1068, 1026, 1021, 1006, 943, 900, 898, 874, 829, 778, 767, 726, 519, 489, 470, 469, 407, 399, 355, 343, 323, 273, 267, 226, 208, 187, 168, 144, 127, 116, 101, 89, 47, -986]}, "positions_Å": {"the saddle": "Co106 0.51 9.98 11.99; Co107 0.91 12.36 11.92; Co110 2.86 10.79 12.02; C239 -0.26 11.00 19.68; C240 0.45 11.71 18.53; C241 0.95 10.76 17.45; C242 1.69 11.53 16.35; P243 2.10 10.55 14.91; O244 0.75 10.29 14.17; O245 3.09 11.25 14.01; O246 2.64 9.19 15.42; H247 -1.14 10.46 19.33; H248 0.40 10.28 20.17; H249 -0.59 11.72 20.44; H250 1.29 12.29 18.92; H251 -0.23 12.44 18.07; H252 1.62 10.02 17.89; H253 0.11 10.21 17.03; H254 1.07 12.35 15.98; H255 2.61 11.98 16.73; H256 3.45 8.89 14.86; H257 0.34 12.40 13.40; H258 0.50 11.37 13.70", "the surface after the step": "Co102 -1.35 11.59 12.05; Co106 0.46 9.99 11.95; Co107 0.98 12.35 11.96; Co110 2.79 10.74 11.93; H257 0.11 11.27 12.98"}}], "notes_on_the_results": {"doubts": ["The layer is crowded, in that its weakest molecule gains 0.4 eV less than a lone one in r²SCAN+rVV10. Any one molecule's loss can relieve that, so a fast loss may only thin the layer.", "No bound state of the whole molecule was found."]}, "run_times": ["r²SCAN+rVV10 relaxation in our DFT code, with the learned potential PET-MAD choosing the steps, 9 runs (239 to 258 atoms): 841 to 3,897 s each on 32 vCPUs (AMD EPYC, Intel Xeon).", "r²SCAN+rVV10 single point in our DFT code, with a search for lower electronic states, 15 runs (239 to 258 atoms): 540 to 1,993 s each on 32 vCPUs (AMD EPYC, Intel Xeon).", "r²SCAN+rVV10 relaxation of a molecule in our DFT code, with the learned potential PET-MAD choosing the steps, 3 runs (2 to 19 atoms): 13 to 57 s each on 8 vCPUs (AMD EPYC).", "r²SCAN+rVV10 single point of a molecule in our DFT code, with a search for lower electronic states, 3 runs (2 to 19 atoms): 18 to 80 s each on 8 vCPUs (AMD EPYC, Intel Xeon).", "search for the step's paths with the learned potential PET-MAD and D3(BJ) (258 atoms): 10,819 s on 32 vCPUs (Intel Xeon).", "r²SCAN+rVV10 search for saddles and their ends in our DFT code, with the learned potential PET-MAD choosing the steps, 4 runs (258 atoms): 18,049 to 24,270 s each on 32 vCPUs (Intel Xeon).", "anneals by molecular dynamics, and relaxations with a learned potential, and not DFT, 2 runs (239 atoms): 42 to 63 s each on one shared H100.", "rev-vdW-DF2 single point in our DFT code, with a search for lower electronic states, 2 runs (239 to 256 atoms): 324 to 580 s each on 32 vCPUs (AMD EPYC).", "optB88-vdW single point in our DFT code, with a search for lower electronic states, 2 runs (239 to 256 atoms): 308 to 361 s each on 32 vCPUs (AMD EPYC).", "RPBE single point in our DFT code, with a search for lower electronic states, 2 runs (239 to 256 atoms): 410 to 874 s each on 32 vCPUs (Intel Xeon).", "rev-vdW-DF2 single point of a molecule in our DFT code, with a search for lower electronic states, 3 runs (2 to 19 atoms): 10 to 86 s each on 8 vCPUs (AMD EPYC, Intel Xeon).", "optB88-vdW single point of a molecule in our DFT code, with a search for lower electronic states, 3 runs (2 to 19 atoms): 10 to 67 s each on 8 vCPUs (AMD EPYC, Intel Xeon).", "RPBE single point of a molecule in our DFT code, with a search for lower electronic states, 3 runs (2 to 19 atoms): 6 to 55 s each on 8 vCPUs (AMD EPYC, Intel Xeon).", "rev-vdW-DF2 single points on 4 structures in our DFT code, with a search for lower electronic states, 2 runs (258 atoms): 1,174 to 4,090 s each on 32 vCPUs (AMD EPYC, Intel Xeon).", "optB88-vdW single points on 4 structures in our DFT code, with a search for lower electronic states, 2 runs (258 atoms): 1,186 to 3,138 s each on 32 vCPUs (AMD EPYC, Intel Xeon).", "RPBE single points on 4 structures in our DFT code, with a search for lower electronic states, 2 runs (258 atoms): 1,142 to 1,891 s each on 32 vCPUs (AMD EPYC, Intel Xeon).", "r²SCAN+rVV10 force constants by finite differences in our DFT code, 11 runs (239 to 258 atoms): 979 to 10,167 s each on 32 vCPUs (AMD EPYC, Intel Xeon).", "r²SCAN+rVV10 force constants by finite differences in our DFT code, 2 runs (2 to 19 atoms): 25 to 670 s each on 8 vCPUs (AMD EPYC)."]}